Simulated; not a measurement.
{"formula": "Ca3Ga4O9", "space_group": "Cmm2", "property": "vacancy", "of": {"defect": "Ca vacancy", "charge": 0}, "method": {"name": "r²SCAN supercell, relaxed in a fixed cell", "program": "dft", "known_error": "In 25 pure metals the vacancy's energy was 0.3 eV from the measured one on average and up to 1.1 eV off, and five vacancies other than O's in compounds with a gap were 0.2 to 1.1 eV too low; no alloy or metallic compound was checked, and of magnetic compounds only two oxides, whose O vacancies were 0.3 and 0.9 eV too high."}, "notes": ["Only the neutral defect was calculated, though in a crystal with a gap a charged one may cost less.", "An element's sites are numbered in the order in which the structure lists them.", "The remaining notes are on the crystal's structure and ground state.", "The gap in r²SCAN is typically 20 to 30% too narrow, by our tests."], "caution": "Some of these results are doubtful; see the notes after them.", "structure": {"cell": {"a": 14.346, "b": 16.776, "c": 5.309}, "sites": [["Ca", "2a", 0, 0, 0], ["Ca", "4d", 0.2401, 0, 0.0519], ["Ca", "4e", 0, 0.4022, 0.0957], ["Ca", "8f", 0.1295, 0.2097, 0.0381], ["Ga", "4d", 0.3878, 0, 0.6121], ["Ga", "4e", 0, 0.2624, 0.532], ["Ga", "8f", 0.1088, 0.0941, 0.5148], ["Ga", "8f", 0.2005, 0.3346, 0.5649], ["O", "2b", 0, 0.5, 0.7802], ["O", "4c", 0.25, 0.25, 0.761], ["O", "4d", 0.1021, 0, 0.343], ["O", "4d", 0.3914, 0, 0.2728], ["O", "4e", 0, 0.1543, 0.4038], ["O", "4e", 0, 0.2718, 0.869], ["O", "8f", 0.1006, 0.3048, 0.3645], ["O", "8f", 0.1133, 0.0899, 0.8505], ["O", "8f", 0.1697, 0.4149, 0.7782], ["O", "8f", 0.207, 0.1393, 0.3412]], "relaxed_in": "r²SCAN", "starting_structure": "a measured one from the Crystallography Open Database"}, "values": {"formation_energy_with_its_atom_put_in_its_element_eV": null, "element_as": null, "change_of_net_moment_muB": null}, "ground_state": {"method": "r²SCAN", "program": "dft", "energy_above_hull_meV_per_atom": 0, "magnetic_order": "none"}, "notes_on_the_results": {"notes": ["Those differ slightly, which adds to the error of any difference between the runs, and can by itself fail a check.", "Its energy isn't settled. It changes the moments of atoms over 5.0 Å away by up to 0.4 μB, so either its own holes or electrons have settled far from it, or the whole supercell has turned magnetic. In a supercell of 96 atoms that repeats every 10.6 Å, the calculation gave 9.61 eV for the vacancy on Ca4, against fcc Ca (space group Fm-3m). The cell's net moment changed by 2.00 μB. A lone vacancy's energy in this crystal may be very different, so nothing here counts as a value. A learned potential (PET-OMat) gave DFT its first guess. 12 further starting structures for DFT, on three of the sites, had a new bond between two of the vacancy's anions. Those gave no clearly lower form."]}, "run_times": {"this_property": ["The learned potential PET-OMat, relaxations of a supercell with a vacancy (95 atoms, 4 defect positions): 2.7 min on 16 vCPUs (AMD EPYC).", "r²SCAN relaxation in a fixed cell, 27 runs (8 k-points): from 22 s (95 atoms, 5 steps) to 6.7 min (95 atoms, spin-polarised, 12 steps) on 16 vCPUs, summing to 49 min.", "r²SCAN single point, 51 runs: from 17 s (95 atoms, 8 k-points) to 3.2 min (95 atoms, 8 k-points, spin-polarised) on 16 vCPUs, summing to 57 min.", "r²SCAN single point (48 atoms, 16 k-points): 59 s on 4 vCPUs (Intel Xeon).", "r²SCAN single point, 8 runs (95 atoms, 8 k-points, spin-polarised): 2.0 to 24 min each on 16 vCPUs, summing to 90 min.", "r²SCAN single point, with its SCF unconverged (95 atoms, 8 k-points, spin-polarised): 7.5 min on 16 vCPUs (AMD EPYC).", "Together these used 55 vCPU-hours.", "Its runs, timed or not, include those on the perfect crystal, but not any shared ones behind its element's energy."]}}